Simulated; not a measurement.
{"formula": "Ca5MnPb3", "space_group": "P6_3/mcm", "property": "magnetic moments under pressure", "method": {"name": "r²SCAN, from cells of slightly less and more volume with the shape and atoms relaxed, at 0 K", "program": "dft", "known_error": "In our tests of r²SCAN on three strongly magnetic metals, the net moment's fall with pressure was within 12% of the measured one in two of them, but three times too small in YFe₂, and in 29 crystals whose d ln m/d ln V was 1 or more, another meta-GGA found no magnetic order in half, and typically differed by a factor of two in the rest."}, "notes": ["The values leave out spin–orbit coupling.", "The remaining notes are on the crystal's structure and ground state.", "r²SCAN can give a metal moments that are too large, or that the real one lacks, and can choose the wrong order."], "values": {"log_moment_slope_with_log_volume": 0.19, "hydrostatic_bulk_modulus_GPa": 35.3}, "structure": {"cell": {"a": 9.403, "c": 6.919}, "sites": [["Ca", "4d", "1/3", "2/3", 0], ["Ca", "6g", 0.3001, 0, 0.25], ["Mn", "2b", 0, 0, 0], ["Pb", "6g", 0.6441, 0, 0.25]], "relaxed_in": "r²SCAN", "starting_structure": "a calculated one from the Materials Project"}, "ground_state": {"method": "r²SCAN", "program": "dft", "energy_above_hull_meV_per_atom": 125, "magnetic_order": "antiferromagnetic"}, "notes_on_the_results": {"notes": ["With 2% less and more volume (steps of 0.02 in ln V), and the shape and atoms relaxed, in the same magnetic order, the pressure changes by +0.74 and −0.68 GPa, which is a bulk modulus of 35.3 GPa. Each 1% of volume changes a by 0.29% and c by 0.42%.", "The integral of the spin density's size, which is 0.59 μB per atom, changes by −0.38% when squeezed and by +0.38% when stretched, so d ln m/d ln V is 0.19."]}, "run_times": {"this_property": ["r²SCAN relaxation in a fixed cell, 5 runs (18 atoms, 189 k-points, spin-polarised): from 32 s (1 step) to 2.0 min (3 steps) on 16 vCPUs (Intel Xeon), summing to 6.4 min."]}}